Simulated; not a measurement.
{"formula": "CaMgP2Se6", "space_group": "R3", "property": "Pockels effect", "method": {"name": "r²SCAN perturbation theory for χ⁽²⁾, the Raman tensors and the Born charges, and r²SCAN+rVV10 finite displacements for the vibrations at Γ, in a clamped cell at 0 K and at low optical frequency", "program": "The DFT code, with our own scripts for combining those by Veithen, Gonze and Ghosez's formula", "known_error": "In our tests on ten bulk crystals with gaps over 1.5 eV in r²SCAN, a main entry was typically 16% from the measured one and 0.6 to 1.3 times it, but three or four times off against films of AlN and GaN, and other entries were rougher."}, "notes": ["r is in Voigt's notation, with x along a and z along c. Symmetry gives the entries that aren't listed, and all change sign in the inverted crystal.", "Each largest value is over all polarisations of the light and directions of the field. The field's sense, which isn't given, is the one that makes r positive, and its parts' signs follow that.", "A field E changes the refractive index n by −n³rE/2.", "The remaining notes are on the crystal's structure and ground state.", "The gap in r²SCAN+rVV10 is typically 20 to 30% too narrow, by our tests."], "values": {"largest_r_pm_per_V": 1.64, "largest_n3r_pm_per_V": 25.9, "largest_n3r_over_the_permittivity_along_the_field_pm_per_V": 2.71, "of_the_largest_r": {"light_polarised": "along a", "field": "at θ = 89° from z and φ = −82° from x", "electrons_part_pm_per_V": 1.48, "ions_part_pm_per_V": 0.16, "clamped_permittivity_along_the_field": 9.57, "vibrations_that_give_most": [{"frequency_cm-1": 199, "part_pm_per_V": 0.52, "kinetic_energy": "56% on Ca, 24% on Se and 20% on Mg"}, {"frequency_cm-1": 222, "part_pm_per_V": -0.29, "kinetic_energy": "67% on Mg, 20% on Ca and 12% on Se"}]}, "of_the_largest_n3r_over_the_permittivity": {"light_polarised": "along a", "field": "at θ = 75° from z and φ = −82° from x", "refractive_index": 2.51, "r_pm_per_V": 1.58, "electrons_part_pm_per_V": 1.43, "ions_part_pm_per_V": 0.16, "clamped_permittivity_along_the_field": 9.25, "vibrations_that_give_most": [{"frequency_cm-1": 199, "part_pm_per_V": 0.5, "kinetic_energy": "56% on Ca, 24% on Se and 20% on Mg"}, {"frequency_cm-1": 222, "part_pm_per_V": -0.28, "kinetic_energy": "67% on Mg, 20% on Ca and 12% on Se"}]}, "r_pm_per_V": {"r22": 1.62, "r33": -0.95, "r11": 0.24, "r41": 0.06, "r13": 0.03, "r51": 0.02}, "electrons_parts_pm_per_V": {"r22": 1.45, "r33": -0.73, "r11": 0.28, "r41": 0.0, "r13": 0.01, "r51": 0.01}, "ions_parts_pm_per_V": {"r22": 0.16, "r33": -0.21, "r11": -0.04, "r41": 0.06, "r13": 0.02, "r51": 0.0}, "refractive_indices_for_light_polarised": {"across c": 2.51, "along c": 2.137}}, "structure": {"cell": {"a": 6.579, "c": 20.338}, "sites": [["Ca", "3a", 0, 0, 0], ["Mg", "3a", 0, 0, 0.3408], ["P", "3a", 0, 0, 0.615], ["P", "3a", 0, 0, 0.7251], ["Se", "9b", 0.0044, 0.6327, 0.9175], ["Se", "9b", 0.0228, 0.3397, 0.4236]], "relaxed_in": "r²SCAN+rVV10", "starting_structure": "a calculated one from the Materials Project"}, "ground_state": {"method": "r²SCAN+rVV10", "program": "dft", "energy_above_hull_meV_per_atom": 28, "magnetic_order": "none"}, "notes_on_the_results": {"notes": ["The electrons' response keeps r²SCAN's own gap, which is about 2.7 eV on its k-mesh, though a mesh can miss the band edges. The cell is clamped, as above its acoustic resonances, so the part that a piezoelectric strain adds is left out.", "The product n³r is largest for about the same light and field as r."]}, "run_times": {"this_property": ["r²SCAN DFPT Raman tensors and χ⁽²⁾ with their ground state (10 atoms, 4×4×4 k-mesh, further k-points of its own for the field's response): 3.8 min on 16 vCPUs (Intel Xeon).", "r²SCAN+rVV10 finite-difference Γ-point phonons with their ground state (10 atoms, 4×4×4 k-mesh): 77 s on 16 vCPUs (AMD EPYC).", "r²SCAN DFPT permittivity and Born charges with their ground state (10 atoms, 4×4×4 k-mesh, further k-points of its own for the field's response): 15 s on 16 vCPUs (AMD EPYC).", "Together these used 86 vCPU-minutes."]}}